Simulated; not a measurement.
{"series": "Capture at the levels of B_Si–v_Si in silicon", "what_changes": "the charge", "about": "These values are gathered from the members' own records, and the series may have further members that aren't given here. A pair of members is compared in the methods that have both. The methods disagree on it if two put it in opposite orders, each by more than any stated margin, and it's otherwise too close to tell if one is within that margin. Signs are counted likewise. A percentage is null where the mean size is within the margin. Agreement between methods doesn't show that they're right.", "quantities": [{"quantity": "the level above the valence band, in eV", "methods_and_checks": ["DFT, in supercells of 120 to 224 sites, with the screened hybrid HSE06, r²SCAN with 1/ε∞ of exact exchange (DD-r²SCAN), the middle-range hybrid HISS and plain r²SCAN. Each has its own band edges and its own curves, along the line between the two charges' minima. A small v is a vacancy. HSE06's levels passed their lab check, missing 55 measured ones, mostly in Si, Ge and GaN, by 0.13 eV on average (10% of the gap), while HISS's and r²SCAN's failed it. HSE06's differences within a host missed by 0.14 eV, nearly their own mean size, its only three in oxides were about 0.4 eV too shallow, and no gate oxide or silicon nitride was checked."], "members": [{"member": "(+1/0)", "HSE06": 0.24, "DD-r²SCAN": 0.21, "HISS": 0.37, "r²SCAN": 0.08}, {"member": "(0/-1)", "note": "Its own record has further notes.", "DD-r²SCAN": 0.69, "HISS": 0.91, "r²SCAN": 0.51}]}, {"quantity": "the mean of the two charges' relaxation energies, in eV", "methods_and_checks": ["DFT, in supercells of 120 to 224 sites, with the screened hybrid HSE06, r²SCAN with 1/ε∞ of exact exchange (DD-r²SCAN), the middle-range hybrid HISS and plain r²SCAN. Each has its own band edges and its own curves, along the line between the two charges' minima. A small v is a vacancy. These missed their lab check: 20 in HSE06, mostly in GaN, were too large by 0.17 eV on average (53% of their mean), as an offset and not a factor, though changes within a host were good to 28%."], "members": [{"member": "(+1/0)", "HSE06": 0.2, "r²SCAN": 0.13}, {"member": "(0/-1)", "note": "Its own record has further notes.", "HSE06": 0.23, "DD-r²SCAN": 0.2, "HISS": 0.22}]}, {"quantity": "the classical barrier to capturing an electron, in eV, where the level is in the gap and the curves give one under 2.5", "methods_and_checks": ["DFT, in supercells of 120 to 224 sites, with the screened hybrid HSE06, r²SCAN with 1/ε∞ of exact exchange (DD-r²SCAN), the middle-range hybrid HISS and plain r²SCAN. Each has its own band edges and its own curves, along the line between the two charges' minima. A small v is a vacancy. These missed their lab check: half of 16 in HSE06 were 0.12 to 2.3 eV where the measured activation energy is under 0.09, so a high one doesn't show that the real capture is slow."], "members": [{"member": "(+1/0)", "note": "HSE06's, DD-r²SCAN's, HISS's and r²SCAN's rest on an extended curve."}, {"member": "(0/-1)", "note": "Its own record has further notes. HSE06's, DD-r²SCAN's, HISS's and r²SCAN's rest on an extended curve.", "HSE06": 0.02, "DD-r²SCAN": 0.07, "HISS": 0.04, "r²SCAN": 0.01}]}, {"quantity": "the classical barrier to capturing a hole, in eV, where the level is in the gap and the curves give one under 2.5", "methods_and_checks": ["DFT, in supercells of 120 to 224 sites, with the screened hybrid HSE06, r²SCAN with 1/ε∞ of exact exchange (DD-r²SCAN), the middle-range hybrid HISS and plain r²SCAN. Each has its own band edges and its own curves, along the line between the two charges' minima. A small v is a vacancy. These missed their lab check: half of 16 in HSE06 were 0.12 to 2.3 eV where the measured activation energy is under 0.09, so a high one doesn't show that the real capture is slow."], "members": [{"member": "(+1/0)", "HSE06": 0.02, "DD-r²SCAN": 0.01, "r²SCAN": 0.01}, {"member": "(0/-1)", "note": "Its own record has further notes. HSE06's is 0.4 to 2.1, by where the extension begins. HISS's and r²SCAN's rest on an extended curve. In HSE06 the range of the hole's barrier includes an extension from a point at which two orbitals seem to mix, which tends to be too high."}]}]}